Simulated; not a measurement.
{"formula": "BaMgAu2Zn2", "space_group": "P-3m1", "property": "surface energy and work function", "of": {"face": "(0 0 0 1)", "termination": "half a plane of Ba, with AuZn at 2.43 Å beneath it as cut"}, "method": {"name": "r²SCAN on a slab", "program": "dft", "known_error": "In our r²SCAN tests, work functions were 0.2 eV too low on average and up to 0.7 (37 faces of 16 crystals), and five elements' mean surface energies within 21% of measurement; compounds' are untested."}, "notes": ["The surface stress is rough: in our test on one face of a metal, it went from 0.8 to 1.9 N/m with the mesh and the thickness.", "The cut leaves half of one plane on each side, and a face that ends in a whole plane can have very different values.", "The cut breaks 16.9 Ba–Au (3.56 Å), 16.9 Ba–Zn (3.59 Å) and 5.6 Ba–Mg (3.80 Å) bonds per nm², for the two new faces together.", "The slab is bare and stoichiometric. A learned potential (PET-OMat) chose its cut and starting positions, from which r²SCAN relaxed it. A reconstruction may have been missed, and no other thickness was tried.", "The values leave out spin–orbit coupling."], "caution": "Some of these results are doubtful; see the notes after them.", "values": {"surface_energy_J_per_m2": 0.78, "work_function_eV": 1.75, "tensile_surface_stress_averaged_over_directions_N_per_m": 0.2, "outer_atoms_move_out_from_slab_middle_A": {"Ba": -0.34}}, "structure": {"cell": {"a": 4.529, "c": 7.608}, "sites": [["Ba", "1a", 0, 0, 0], ["Mg", "1b", 0, 0, 0.5], ["Au", "2d", "1/3", "2/3", 0.3169], ["Zn", "2d", "1/3", "2/3", 0.6769]], "relaxed_in": "r²SCAN", "starting_structure": "a calculated one from the Alexandria database", "slab": {"atoms": 24, "thickness_A": 15.2, "surface_cell": {"a": 4.53, "b": 7.85, "gamma": 90.0}}}, "ground_state": {"method": "r²SCAN", "program": "dft", "energy_above_hull_meV_per_atom": 0, "magnetic_order": "none"}, "notes_on_the_results": {"notes": ["Those differ slightly, which adds to the error of any difference between the runs, and can by itself fail a check.", "Another cut of this face gives 0.85 J/m², as the mean of its two sides."]}, "run_times": {"this_property": ["The learned potential PET-OMat, first guess at the structure, which DFT may not use (6 atoms): 10 s on 4 vCPUs (Intel Xeon).", "The learned potential PET-OMat, screening and relaxations of candidate slabs, 3 runs (at most 112 atoms): from 31 s (1 face) to 3.8 min (12 faces) on 16 vCPUs (AMD EPYC), summing to 4.8 min.", "r²SCAN relaxation in a fixed cell, 4 runs (cell with vacuum): from 17 s (12 atoms, 64 k-points, 4 steps) to 1.8 min (30 atoms, 32 k-points, 5 steps) on 16 vCPUs, summing to 3.3 min.", "r²SCAN single point, 3 runs: from 17 s (12 atoms, 756 k-points) to 33 s (30 atoms, 60 k-points, cell with vacuum) on 16 vCPUs (AMD EPYC), summing to 79 s.", "r²SCAN single point, 4 runs: from 23 s (6 atoms, 1,296 k-points) to 2.2 min (6 atoms, 1,632 k-points) on 4 vCPUs (Intel Xeon), summing to 4.6 min.", "r²SCAN single point (24 atoms, 84 k-points, cell with vacuum): 93 s on 16 vCPUs (AMD EPYC).", "Together these used 3.3 vCPU-hours.", "These runs were for 4 cuts of its faces together."]}}